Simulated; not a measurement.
{"series": "Re on Si's site in different crystals", "what_changes": "the host, in order of its band gap", "about": "These values are gathered from the members' own records, and the series may have further members that aren't given here. A pair of members is compared in the methods that have both. The methods disagree on it if two put it in opposite orders, each by more than any stated margin, and it's otherwise too close to tell if one is within that margin. Signs are counted likewise. A percentage is null where the mean size is within the margin. Agreement between methods doesn't show that they're right.", "quantities": [{"quantity": "the donor level, at which it stops being positive, in eV below the conduction-band bottom", "methods_and_checks": ["Each member is one guest atom in a supercell at one k-point, corrected for the cell's size, and usually by a larger cell in r²SCAN, which in narrow gaps has four. With VASP its structures were searched for in PBEsol and relaxed in r²SCAN, with rVV10 where that is named. The hybrids HSE06 and DD-RSH-CAM, in our DFT code, start mainly from those and from each other's, and r²SCAN's levels are set against HSE06's band edges, so the three aren't independent. Spin–orbit coupling is left out. Where an element has several sites, members may be on different ones. A value that isn't settled is left out, and the members' own records have further doubts. On 104 measured levels r²SCAN was 14% of the gap off on average, which passed our mark. It missed on 3d metals on a site and in Ge. On 105 measured levels HSE06 was 13% of the gap off on average, which passed our mark. It missed on 3d metals on a site, on interstitials and in Ge. On 98 measured levels DD-RSH-CAM was 16% of the gap off on average, which passed our mark. It missed on 3d metals on a site, on interstitials, in Ge, on single acceptors, on interstitial hydrogen and on 3d metals. The tests of the method as it's run here weren't blind: the calculation, and our rules for which values count, were refined after results on those cases had been seen, though nothing was fitted to them. In earlier blind tests against measurement, all three passed our mark on hydrogen and missed it on single donors, and r²SCAN passed it on 3d metals and missed it on single acceptors. A level in the gap is never negative, so the tally of signs says nothing here."], "members": [{"member": "GeSi3 (P-4m2)", "note": "None was found in each method."}, {"member": "GeSi (F-43m)", "r²SCAN": 0.98, "HSE06": 1.03, "DD-RSH-CAM": 0.91}, {"member": "Si (Fd-3m)", "r²SCAN": 1.01, "HSE06": 1.09, "DD-RSH-CAM": 0.99}, {"member": "SiC (F-43m)", "r²SCAN": 0.01, "HSE06": 0.16, "DD-RSH-CAM": 0.22}, {"member": "SiC (P6_3mc)", "r²SCAN": 1.06, "HSE06": 1.21, "DD-RSH-CAM": 1.26}, {"member": "Si2CN4 (Aea2)", "r²SCAN": 3.33, "HSE06": 3.45, "DD-RSH-CAM": 4.32}, {"member": "Si3N4 (P6_3/m)", "note": "It was also given starting structures that our other runs suggested, which other members may have lacked.", "r²SCAN": 3.43, "HSE06": 3.6, "DD-RSH-CAM": 4.13}, {"member": "ZrSiO4 (I4_1/amd)", "r²SCAN": 2.65, "HSE06": 2.73, "DD-RSH-CAM": 3.51}, {"member": "Si3N4 (P31c)", "note": "It was also given starting structures that our other runs suggested, which other members may have lacked.", "r²SCAN": 3.52, "HSE06": 3.72, "DD-RSH-CAM": 4.26}, {"member": "Si2ON2 (Cmc2_1)", "r²SCAN": 3.76, "HSE06": 3.9, "DD-RSH-CAM": 4.54}, {"member": "HfSiO4 (I4_1/amd)", "note": "It has no larger supercell.", "r²SCAN": 3.5, "HSE06": 3.51, "DD-RSH-CAM": 4.34}, {"member": "SiO2 (P3_221)", "r²SCAN": 3.9, "HSE06": 3.95, "DD-RSH-CAM": 5.19}], "agreement": {"margin": 0.05, "all methods": {"on_each_member's_sign": {"agree": 10, "disagree": 0, "too_close_to_tell": 1}, "on_each_pair's_order": {"agree": 47, "disagree": 4, "too_close_to_tell": 4}}, "HSE06 against r²SCAN": {"on_each_member's_sign": {"agree": 10, "disagree": 0, "too_close_to_tell": 1}, "on_each_pair's_order": {"agree": 50, "disagree": 1, "too_close_to_tell": 4}, "mean_difference": 0.109, "mean_absolute_difference_as_percent_of_the_mean_size": 4.4, "mean_absolute_difference_in_changes_between_members_as_percent_of_their_mean_size": 4.4}, "DD-RSH-CAM against r²SCAN": {"on_each_member's_sign": {"agree": 10, "disagree": 0, "too_close_to_tell": 1}, "on_each_pair's_order": {"agree": 49, "disagree": 2, "too_close_to_tell": 4}, "mean_difference": 0.593, "mean_absolute_difference_as_percent_of_the_mean_size": 24.7, "mean_absolute_difference_in_changes_between_members_as_percent_of_their_mean_size": 32.4}}}, {"quantity": "the acceptor level, at which it turns negative, in eV above the valence-band top", "methods_and_checks": ["Each member is one guest atom in a supercell at one k-point, corrected for the cell's size, and usually by a larger cell in r²SCAN, which in narrow gaps has four. With VASP its structures were searched for in PBEsol and relaxed in r²SCAN, with rVV10 where that is named. The hybrids HSE06 and DD-RSH-CAM, in our DFT code, start mainly from those and from each other's, and r²SCAN's levels are set against HSE06's band edges, so the three aren't independent. Spin–orbit coupling is left out. Where an element has several sites, members may be on different ones. A value that isn't settled is left out, and the members' own records have further doubts. On 104 measured levels r²SCAN was 14% of the gap off on average, which passed our mark. It missed on 3d metals on a site and in Ge. On 105 measured levels HSE06 was 13% of the gap off on average, which passed our mark. It missed on 3d metals on a site, on interstitials and in Ge. On 98 measured levels DD-RSH-CAM was 16% of the gap off on average, which passed our mark. It missed on 3d metals on a site, on interstitials, in Ge, on single acceptors, on interstitial hydrogen and on 3d metals. The tests of the method as it's run here weren't blind: the calculation, and our rules for which values count, were refined after results on those cases had been seen, though nothing was fitted to them. In earlier blind tests against measurement, all three passed our mark on hydrogen and missed it on single donors, and r²SCAN passed it on 3d metals and missed it on single acceptors. A level in the gap is never negative, so the tally of signs says nothing here."], "members": [{"member": "GeSi3 (P-4m2)", "r²SCAN": 0.32, "HSE06": 0.33, "DD-RSH-CAM": 0.3}, {"member": "GeSi (F-43m)", "r²SCAN": 0.41, "HSE06": 0.41, "DD-RSH-CAM": 0.38}, {"member": "Si (Fd-3m)", "r²SCAN": 0.48, "HSE06": 0.45, "DD-RSH-CAM": 0.43}, {"member": "SiC (F-43m)", "note": "None was found in each method."}, {"member": "SiC (P6_3mc)", "r²SCAN": 2.67, "HSE06": 2.61, "DD-RSH-CAM": 2.73}, {"member": "Si2CN4 (Aea2)", "r²SCAN": 3.96, "HSE06": 3.89, "DD-RSH-CAM": 4.74}, {"member": "Si3N4 (P6_3/m)", "note": "It was also given starting structures that our other runs suggested, which other members may have lacked.", "r²SCAN": 3.58, "HSE06": 3.47, "DD-RSH-CAM": 4.11}, {"member": "ZrSiO4 (I4_1/amd)", "r²SCAN": 5.01, "HSE06": 5.08, "DD-RSH-CAM": 6.11}, {"member": "Si3N4 (P31c)", "note": "It was also given starting structures that our other runs suggested, which other members may have lacked.", "r²SCAN": 3.71, "HSE06": 3.6, "DD-RSH-CAM": 4.26}, {"member": "Si2ON2 (Cmc2_1)", "note": "It is (0/−2) in r²SCAN.", "r²SCAN": 4.55, "HSE06": 4.49, "DD-RSH-CAM": 5.43}, {"member": "HfSiO4 (I4_1/amd)", "note": "It has no larger supercell.", "r²SCAN": 5.11, "HSE06": 5.19, "DD-RSH-CAM": 6.28}, {"member": "SiO2 (P3_221)", "r²SCAN": 5.81, "HSE06": 5.85, "DD-RSH-CAM": 7.45}], "agreement": {"margin": 0.05, "all methods": {"on_each_member's_sign": {"agree": 11, "disagree": 0}, "on_each_pair's_order": {"agree": 54, "disagree": 0, "too_close_to_tell": 1}}, "HSE06 against r²SCAN": {"on_each_member's_sign": {"agree": 11, "disagree": 0}, "on_each_pair's_order": {"agree": 54, "disagree": 0, "too_close_to_tell": 1}, "mean_difference": -0.0218, "mean_absolute_difference_as_percent_of_the_mean_size": 1.8, "mean_absolute_difference_in_changes_between_members_as_percent_of_their_mean_size": 3.4}, "DD-RSH-CAM against r²SCAN": {"on_each_member's_sign": {"agree": 11, "disagree": 0}, "on_each_pair's_order": {"agree": 54, "disagree": 0, "too_close_to_tell": 1}, "mean_difference": 0.601, "mean_absolute_difference_as_percent_of_the_mean_size": 19.1, "mean_absolute_difference_in_changes_between_members_as_percent_of_their_mean_size": 28.9}}}, {"quantity": "formation energy from the elements at 0 K, with the Fermi level in mid-gap, in eV", "methods_and_checks": ["The guest comes from its element at 0 K, and any atom that it replaces returns to its own, so no compound limits their chemical potentials. The Fermi level is in the middle of HSE06's gap, and each method has its own lowest charge there. The elements have r²SCAN's structures and magnetic orders in each method, but for weak moments and moves worth under 0.05 eV, and any change that r²SCAN found in a larger supercell is added in each. Unless it's noted otherwise, the r²SCAN and rev-vdW-DF2 values are VASP's, shifted by our DFT code's difference from it on single points in r²SCAN. The HSE06 value comes from the same code and supercells as its levels, with no dispersion forces. The rev-vdW-DF2 value comes from single points in VASP on r²SCAN's structures and spins, at each charge within 0.5 eV of the lowest in r²SCAN. HSE06's and rev-vdW-DF2's formation energies haven't been checked against measurements."], "members": [{"member": "GeSi3 (P-4m2)", "note": "HSE06's value rests on elemental Re, and a hybrid is poorly suited to a metal with partly filled d bands.", "r²SCAN": 2.55, "HSE06": 2.77, "rev-vdW-DF2": 2.55}, {"member": "GeSi (F-43m)", "note": "HSE06's value rests on elemental Re, and a hybrid is poorly suited to a metal with partly filled d bands.", "r²SCAN": 3.14, "HSE06": 3.3, "rev-vdW-DF2": 3.24}, {"member": "Si (Fd-3m)", "note": "HSE06's value rests on elemental Re, and a hybrid is poorly suited to a metal with partly filled d bands.", "r²SCAN": 2.79, "HSE06": 2.95, "rev-vdW-DF2": 2.82}, {"member": "SiC (F-43m)", "note": "HSE06's value rests on elemental Re, and a hybrid is poorly suited to a metal with partly filled d bands.", "r²SCAN": 3.87, "HSE06": 4.05, "rev-vdW-DF2": 4.18}, {"member": "SiC (P6_3mc)", "note": "HSE06's value rests on elemental Re, and a hybrid is poorly suited to a metal with partly filled d bands.", "r²SCAN": 4.43, "HSE06": 4.62, "rev-vdW-DF2": 4.74}, {"member": "Si2CN4 (Aea2)", "note": "HSE06's value rests on elemental Re, and a hybrid is poorly suited to a metal with partly filled d bands. The shift of VASP's values is 0.21 eV downwards.", "r²SCAN": 5.98, "HSE06": 5.89, "rev-vdW-DF2": 5.97}, {"member": "Si3N4 (P6_3/m)", "note": "HSE06's value rests on elemental Re, and a hybrid is poorly suited to a metal with partly filled d bands. The shift of VASP's values is 0.22 eV downwards. It was also given starting structures that our other runs suggested, which other members may have lacked.", "r²SCAN": 6.25, "HSE06": 6.09, "rev-vdW-DF2": 6.29}, {"member": "ZrSiO4 (I4_1/amd)", "note": "HSE06's value rests on elemental Re, and a hybrid is poorly suited to a metal with partly filled d bands. The shift of VASP's values is 0.47 eV downwards.", "r²SCAN": 7.2, "HSE06": 7.2, "rev-vdW-DF2": 7.33}, {"member": "Si3N4 (P31c)", "note": "HSE06's value rests on elemental Re, and a hybrid is poorly suited to a metal with partly filled d bands. The shift of VASP's values is 0.23 eV downwards. It was also given starting structures that our other runs suggested, which other members may have lacked.", "r²SCAN": 5.84, "HSE06": 5.64, "rev-vdW-DF2": 5.94}, {"member": "Si2ON2 (Cmc2_1)", "note": "HSE06's value rests on elemental Re, and a hybrid is poorly suited to a metal with partly filled d bands. The shift of VASP's values is 0.26 eV downwards.", "r²SCAN": 6.71, "HSE06": 6.57, "rev-vdW-DF2": 6.63}, {"member": "HfSiO4 (I4_1/amd)", "note": "HSE06's value rests on elemental Re, and a hybrid is poorly suited to a metal with partly filled d bands. The shift of VASP's values is 0.38 eV downwards. It has no larger supercell.", "r²SCAN": 7.8, "HSE06": 7.85, "rev-vdW-DF2": 7.97}, {"member": "SiO2 (P3_221)", "note": "HSE06's value rests on elemental Re, and a hybrid is poorly suited to a metal with partly filled d bands. The shift of VASP's values is 0.39 eV downwards.", "r²SCAN": 7.76, "HSE06": 7.75, "rev-vdW-DF2": 7.53}], "agreement": {"margin": 0.1, "all methods": {"on_each_member's_sign": {"agree": 12, "disagree": 0}, "on_each_pair's_order": {"agree": 64, "disagree": 0, "too_close_to_tell": 2}}, "HSE06 against r²SCAN": {"on_each_member's_sign": {"agree": 12, "disagree": 0}, "on_each_pair's_order": {"agree": 65, "disagree": 0, "too_close_to_tell": 1}, "mean_difference": 0.03, "mean_absolute_difference_as_percent_of_the_mean_size": 2.4, "mean_absolute_difference_in_changes_between_members_as_percent_of_their_mean_size": 7.8}, "rev-vdW-DF2 against r²SCAN": {"on_each_member's_sign": {"agree": 12, "disagree": 0}, "on_each_pair's_order": {"agree": 64, "disagree": 0, "too_close_to_tell": 2}, "mean_difference": 0.0725, "mean_absolute_difference_as_percent_of_the_mean_size": 2.3, "mean_absolute_difference_in_changes_between_members_as_percent_of_their_mean_size": 7.7}}}]}